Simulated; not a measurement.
{"formula": "Zr3RuIr2", "space_group": "Cmmm", "property": "electric field gradients and quadrupole couplings", "method": {"name": "r²SCAN", "program": "dft", "known_error": "These runs use's own PAW data, which differ from the ground state's."}, "notes": ["The gradients are for atoms at rest. Vzz is the tensor's principal value of largest size. A coupling is the size of eQVzz/h, for the isotope's tabulated quadrupole moment Q (Stone, IAEA, INDC(NDS)-0833, 2021). A site's number counts its element's sites in the structure's order.", "Spin–orbit coupling is left out, which can move the gradients at and beside Ir. In our tests it moved some heavy elements' by next to nothing, and Bi's in Bi₂Se₃ by over half."], "caution": "Some of these results are doubtful; see the notes after them.", "values": {"sites": {"Zr1": {"Vzz_1e21_V_per_m2": 2.03, "asymmetry": 0.59, "isotope": "91Zr", "quadrupole_coupling_size_MHz": 8.62, "highest_NQR_line_MHz": 2.44}, "Zr2": {"Vzz_1e21_V_per_m2": -1.89, "asymmetry": 0.65, "isotope": "91Zr", "quadrupole_coupling_size_MHz": 8.06, "highest_NQR_line_MHz": 2.26}, "Ru": {"Vzz_1e21_V_per_m2": 0.77, "asymmetry": 0.43, "isotope": "101Ru", "quadrupole_coupling_size_MHz": 8.56, "highest_NQR_line_MHz": 2.48}, "Ir": {"Vzz_1e21_V_per_m2": 5.79, "asymmetry": 0.04, "Vzz_axis": "along c", "isotope": "191Ir", "quadrupole_coupling_size_MHz": 114, "highest_NQR_line_MHz": 57.1}}}, "structure": {"cell": {"a": 4.492, "b": 13.476, "c": 3.491}, "sites": [["Zr", "2a", 0, 0, 0], ["Zr", "4i", 0, 0.3342, 0], ["Ru", "2c", 0.5, 0, 0.5], ["Ir", "4j", 0, 0.167, 0.5]], "relaxed_in": "r²SCAN", "starting_structure": "a calculated one from the Alexandria database"}, "ground_state": {"method": "r²SCAN", "program": "dft", "energy_above_hull_meV_per_atom": 81, "magnetic_order": "none"}, "notes_on_the_results": {"notes": ["By Löwdin's projections in the DFT code, Ir's d orbitals hold 8.01 electrons, and dxy + dx²−y² − (dxz + dyz)/2 − dz² is −0.10, with z along the axis of Vzz. These counts move charge from anions to cations, so they compare only between sites with like neighbours, and to about 0.03 electron. A positive imbalance makes Vzz more positive, but uneven p orbitals, which aren't counted, often outweigh it.", "The gradient at Ir is less sure than the known error says.", "At Zr1, Zr2 and Ru, a coarser mesh of k-points may change the gradient by up to a quarter, or by 0.04 × 10²¹ V/m² where it is small."]}, "run_times": {"this_property": ["r²SCAN single point with electric field gradients (6 atoms, 3,800 k-points): 1.8 min on 4 vCPUs (Intel Xeon).", "r²SCAN single point with electric field gradients on a coarser k-mesh as a check (6 atoms, 1,728 k-points): 24 s on 4 vCPUs (Intel Xeon).", "r²SCAN single point (6 atoms, 864 k-points): 28 s on 4 vCPUs (Intel Xeon).", "Together these used 11 vCPU-minutes."]}}